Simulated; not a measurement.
{"formula": "Cr6CN3", "space_group": "P1", "property": "altermagnetism and spin splitting", "method": {"name": "r²SCAN", "program": "dft", "known_error": "Its classing of a given order agreed with a second analysis for all 137 antiferromagnets in our tests, so it is as sure as the calculated order and structure."}, "notes": ["These values belong to the calculated collinear order, which may well not be the real one, and another order would have others.", "The remaining notes are on the crystal's structure and ground state.", "A non-collinear magnetic order, of which none was calculated, may be lower.", "r²SCAN can give a metal moments that are too large, or that the real one lacks, and can choose the wrong order.", "r²SCAN puts the magnetic metals Cr, Fe and Co too low in energy beside many of their compounds, so this crystal's energy above the hull may be too high."], "structure": {"cell": {"a": 2.815, "b": 4.918, "c": 7.397, "alpha": 83.66, "beta": 89.58, "gamma": 73.86}, "sites": [["Cr", "1a", 0, 0, 0], ["Cr", "1a", 0.0015, 0.0018, 0.3169], ["Cr", "1a", 0.2751, 0.4581, 0.1295], ["Cr", "1a", 0.4813, 0.0769, 0.6529], ["Cr", "1a", 0.7291, 0.5435, 0.7756], ["Cr", "1a", 0.7542, 0.5366, 0.4502], ["C", "1a", 0.6155, 0.7579, 0.1824], ["N", "1a", 0.1128, 0.7743, 0.5942], ["N", "1a", 0.3603, 0.2793, 0.8913], ["N", "1a", 0.3679, 0.2677, 0.3917]], "relaxed_in": "r²SCAN", "starting_structure": "a calculated one, made by putting other elements into a structure from the Materials Project or the Crystallography Open Database and relaxing it with the learned potential PET-OMat"}, "values": {"is_altermagnet": false, "largest_spin_moment_within_a_sphere_μB": 2.3}, "ground_state": {"method": "r²SCAN", "program": "dft", "energy_above_hull_meV_per_atom": 172, "magnetic_order": "antiferromagnetic"}, "notes_on_the_results": {"notes": ["In the calculated order, spins are opposed in all of the Cr1–Cr2 pairs at 2.35 Å and in all of the Cr5–Cr6 pairs at 2.41 Å. An element's sites are numbered as they come in the structure. The real crystal's pattern can be another.", "It isn't an altermagnet, since a translation takes one spin's atoms to the other's, which makes the two spins' bands the same at every k-point. None of the orders that were searched is one.", "The remaining notes are on the crystal's structure and ground state.", "The crystal's relaxation began in space group Amm2 with 10 atoms in the primitive cell, and didn't keep that symmetry."]}}